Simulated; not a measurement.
{"formula": "Ba2Mn2As2O", "space_group": "C2/m", "property": "phonon spectrum", "method": {"name": "harmonic phonons by finite displacements in r²SCAN", "program": "The DFT code for the forces and phonopy 4.13 for the interpolation, with our own scripts for the force constants and sums", "known_error": "In our tests of r²SCAN on magnetic insulators, mostly with a U, the highest optical frequency at Γ, without any longitudinal shift, was typically 1% from the measured one and at worst 35% (17 crystals), and the entropy, which lacks the spins' part, up to 22% too low (4)."}, "notes": ["The force constants are from frozen waves at 6 distinct wavevectors, on a superlattice that is at least 8 Å across.", "The LO–TO splitting is from Born charges and ε∞ found by perturbation theory with PBEsol+U, on the crystal as relaxed in PBEsol+U, with a U of 3.9 eV on Mn, so the longitudinal modes and the highest frequency are less sure than the rest.", "The optical frequencies at Γ are without the shift of the longitudinal modes.", "On a superlattice under 10 Å across the displacements may be off by 5% or more, since it has few of the long waves on which they rest.", "The sums over the modes are given whether or not the crystal survives to each temperature, and leave out anharmonicity, thermal expansion and the spins' part.", "An instability between the calculated wavevectors could be missed, as could a weak one to a uniform strain.", "The Debye temperature is that of a Debye spectrum with the same mean frequency, and can lie far from the usual one, which rests on the sound waves.", "The dispersion's lines are in the reciprocal axes of the conventional cell, and run from Γ up to the wave that doubles the primitive cell. A point with * is interpolated, which is least sure for the lowest branches, and can make a real mode imaginary. At ζ = 0 the longitudinal modes have their shift for that direction. On a superlattice under 10 Å across, a low mode with * can be off by half or more, as one was in our test of HfVGe.", "Wavevectors q are in the reciprocal axes of the conventional cell.", "The remaining notes are on the crystal's structure and ground state.", "r²SCAN can choose the wrong magnetic order, or give one to a crystal that really has none."], "caution": "The crystal's structure or ground state is in some doubt; see the notes after the results.", "structure": {"cell": {"a": 12.038, "b": 4.199, "c": 7.53, "beta": 121.79}, "sites": [["Ba", "4i", 0.4509, 0, 0.7035], ["Mn", "4i", 0.1865, 0, 0.0677], ["As", "4i", 0.1895, 0, 0.7304], ["O", "2a", 0, 0, 0]], "relaxed_in": "r²SCAN", "starting_structure": "a calculated one from the Materials Project"}, "values": {"has_imaginary_modes": false, "highest_frequency_cm-1": 526, "optical_frequencies_at_gamma_cm-1": [61, 88, 88, 94, 96, 109, 128, 132, 159, 180, 195, 203, 212, 216, 224, 228, 247, 480], "highest_longitudinal_frequency_at_gamma_cm-1": 526, "frequencies_at_zone_boundary_cm-1": {"q = (0, 0, 1/2)": [42, 53, 61, 71, 75, 88, 94, 94, 110, 126, 134, 158, 182, 195, 199, 201, 216, 228, 233, 268, 480], "q = (1, 0, 1/2)": [53, 56, 63, 66, 88, 94, 98, 100, 112, 121, 129, 137, 188, 195, 202, 219, 219, 226, 234, 235, 514], "q = (1, 0, 0)": [57, 59, 66, 71, 82, 85, 98, 101, 114, 120, 128, 145, 184, 197, 198, 219, 221, 224, 233, 238, 501], "q = (1/2, 1/2, 0)": [57, 71, 80, 84, 91, 93, 104, 114, 119, 124, 132, 158, 185, 197, 199, 204, 226, 226, 232, 247, 477], "q = (1/2, 1/2, 1/2)": [68, 68, 76, 87, 88, 92, 107, 110, 115, 126, 126, 162, 186, 196, 199, 208, 221, 227, 232, 251, 478]}, "dispersion_cm-1": {"(ζ, 0, 0)": {"ζ = 0": [0, 0, 0, 61, 88, 93, 95, 96, 109, 132, 149, 159, 184, 195, 203, 212, 216, 224, 228, 250, 519], "ζ = 1/4*": [20, 21, 37, 60, 84, 89, 94, 104, 109, 129, 145, 158, 184, 195, 202, 213, 217, 224, 228, 249, 516], "ζ = 1/2*": [38, 41, 59, 71, 77, 87, 91, 107, 110, 122, 136, 156, 185, 195, 200, 215, 218, 224, 229, 246, 510], "ζ = 3/4*": [53, 55, 60, 73, 83, 88, 97, 103, 107, 122, 128, 150, 185, 196, 198, 219, 219, 224, 231, 242, 503], "ζ = 1": [57, 59, 66, 71, 82, 85, 98, 101, 114, 120, 128, 145, 184, 197, 198, 219, 221, 224, 233, 238, 501]}, "(0, ζ, 0)": {"ζ = 0": [0, 0, 0, 61, 88, 88, 96, 109, 117, 128, 132, 159, 180, 195, 204, 212, 216, 228, 247, 268, 480], "ζ = 1/4*": [42, 53, 74, 75, 83, 88, 96, 117, 119, 127, 129, 157, 178, 192, 205, 208, 217, 229, 241, 262, 478], "ζ = 1/2*": [57, 72, 75, 88, 95, 97, 107, 114, 115, 124, 127, 159, 185, 195, 201, 210, 214, 232, 232, 247, 477], "ζ = 3/4*": [56, 74, 74, 75, 84, 87, 107, 117, 117, 118, 126, 145, 185, 194, 207, 215, 220, 228, 229, 238, 487], "ζ = 1": [57, 59, 66, 71, 82, 85, 98, 101, 114, 120, 128, 145, 184, 197, 198, 219, 221, 224, 233, 238, 501]}, "(0, 0, ζ)": {"ζ = 0": [0, 0, 0, 61, 88, 95, 96, 109, 118, 131, 132, 159, 181, 195, 203, 212, 216, 224, 228, 279, 481], "ζ = 1/8*": [15, 16, 24, 61, 87, 94, 95, 109, 117, 129, 133, 158, 181, 195, 202, 210, 216, 224, 229, 277, 481], "ζ = 1/4*": [28, 32, 46, 61, 83, 91, 93, 110, 112, 128, 133, 158, 182, 195, 200, 206, 216, 226, 231, 273, 481], "ζ = 3/8*": [38, 46, 61, 65, 76, 89, 91, 103, 110, 127, 134, 158, 182, 195, 199, 203, 216, 227, 232, 270, 480], "ζ = 1/2": [42, 53, 61, 71, 75, 88, 94, 94, 110, 126, 134, 158, 182, 195, 199, 201, 216, 228, 233, 268, 480]}}, "density_of_states": {"bin_width_cm-1": 40, "percent_of_modes": [1, 17, 25, 14, 10, 23, 5, 0, 0, 0, 0, 2, 3, 0]}, "mean_frequency_cm-1": 161, "mean_frequency_by_element_cm-1": {"Ba": 86, "Mn": 182, "As": 147, "O": 295}, "debye_temperature_of_the_mean_frequency_K": 308, "widest_gap_cm-1": 195, "branch_groups": [{"branches": 12, "range_cm-1": [0, 162], "kinetic_energy_percent": {"Ba": 49, "As": 32, "Mn": 17}}, {"branches": 8, "range_cm-1": [178, 281], "kinetic_energy_percent": {"Mn": 48, "As": 27, "O": 23}}, {"branches": 1, "range_cm-1": [476, 526], "kinetic_energy_percent": {"O": 92}}], "zero_point_energy_meV_per_atom": 29.9, "vibrational_free_energy_meV_per_atom": {"50 K": 29, "100 K": 25, "200 K": 3, "298 K": -29, "600 K": -171, "1000 K": -418}, "vibrational_entropy_J_per_K_mol_atoms": {"50 K": 4.5, "100 K": 13.3, "200 K": 26.9, "298 K": 36.0, "600 K": 52.8, "1000 K": 65.4}, "isochoric_heat_capacity_J_per_K_mol_atoms": {"50 K": 8.6, "100 K": 16.6, "200 K": 21.9, "298 K": 23.4, "600 K": 24.5, "1000 K": 24.8}, "isochoric_specific_heat_at_298_K_J_per_g_K": 0.298, "mean_on_site_force_constant_N_per_m": {"Ba": 67, "Mn": 121, "As": 108, "O": 99}, "rms_displacement_along_one_axis_at_298_K_Å": {"Ba": 0.101, "Mn": 0.091, "As": 0.091, "O": 0.11}, "rms_displacement_along_one_axis_at_0_K_Å": {"Ba": 0.04, "Mn": 0.045, "As": 0.043, "O": 0.067}, "rms_displacement_by_axis_at_298_K_Å": {"Ba": {"a": 0.09, "b": 0.104, "c": 0.101}, "Mn": {"a": 0.084, "b": 0.092, "c": 0.094}, "As": {"a": 0.091, "b": 0.088, "c": 0.09}, "O": {"a": 0.081, "b": 0.121, "c": 0.117}}}, "ground_state": {"method": "r²SCAN", "program": "dft", "energy_above_hull_meV_per_atom": 0, "magnetic_order": "antiferromagnetic"}, "notes_on_the_results": {"notes": ["The zone's boundary is listed only where a wave doubles the cell. The softest mode there has 63% of its kinetic energy on Ba, 19% on As and 17% on Mn, and moves the atoms mostly along b. Ba moves furthest.", "The forces are those of its calculated antiferromagnetic order at 0 K.", "The remaining notes are on the crystal's structure and ground state.", "Without a U, the gap in r²SCAN of a compound with moments on an open d shell can be several times too narrow."]}, "run_times": {"this_property": ["r²SCAN single point (7 atoms, 192 k-points, spin-polarised): 47 s on 4 vCPUs (AMD EPYC).", "r²SCAN single point, 64 runs (spin-polarised): from 15 s (7 atoms, 192 k-points) to 1.7 min (14 atoms, 96 k-points) on 16 vCPUs, summing to 41 min.", "PBEsol+U single point, 2 runs (7 atoms, spin-polarised): 10 s (60 k-points) and 20 s (240 k-points) on 4 vCPUs (AMD EPYC).", "PBEsol+U relaxation (7 atoms, 60 k-points, spin-polarised, 6 steps): 16 s on 4 vCPUs (AMD EPYC).", "PBEsol+U single point with band energies (7 atoms, 240 k-points, bands at 110 k-points, spin-polarised): 18 s on 16 vCPUs (AMD EPYC).", "PBEsol+U single point with band energies (7 atoms, 240 k-points, bands at 5 k-points, spin-polarised): 20 s on 4 vCPUs (AMD EPYC).", "PBEsol+U DFPT permittivity and Born charges with their ground state (7 atoms, 144 k-points, 192-point k-mesh for the field's response in a reduced basis, 960-point k-mesh for the sum of the electric susceptibility, spin-polarised): 3.3 min on 16 vCPUs (AMD EPYC).", "phonopy, phonon spectrum and thermal properties from given force constants (7 atoms): 3 s on 4 vCPUs (Intel Xeon).", "phonopy, phonon density of states from given force constants (7 atoms): 2 s on 4 vCPUs (Intel Xeon).", "phonopy, phonon dispersion from given force constants (7 atoms): 2 s on 4 vCPUs (Intel Xeon).", "Together these used 12 vCPU-hours."]}}